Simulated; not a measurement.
{"step": "cyclo[C(CH3)(O)CHCCCH]* → CH3C(O)CHCCCH*", "face": "Rh(100)", "about": "Part of a network of reactions for the thermal atomic layer deposition of Rh on itself. The slab was cut from the crystal at rev-vdW-DF2's lattice (a = 3.811 Å), and is 7.6 Å thick, with its lowest 60% of atoms held. In rev-vdW-DF2 its surface energy is 14% above that of the lowest face that was tried, (111). In rev-vdW-DF2's tests of this slab with Cl, CO and an adatom, a finer k-mesh than the energies' moved an energy of adsorption by up to 0.01 eV (0.6%), a wider cell (where the site was the same) by 0.007 eV (0.4%), and more held layers by 0.02 eV (1.1%), where the percentages are of those energies' mean size.", "method": "Plane-wave PAW DFT in our DFT code. rev-vdW-DF2 made the structures and vibrations, from starts that learned potentials proposed, and r²SCAN+rVV10, optB88-vdW and RPBE are single points on those structures. optB88-vdW is close kin to rev-vdW-DF2, so their agreement shows little, and RPBE has no dispersion, so it binds large fragments too weakly. A star marks what is adsorbed. Each fragment is alone in its cell on a clean face, where a film that grows is crowded and rough. Energies are electronic, with no zero-point energy unless they say so. The slab is Rh80, with its lowest 48 atoms held, in a cell of 1.16 nm² by 25 Å, with a dipole correction. Its k-mesh is 2×2 shifted for structures and 3×3 for energies, which are extrapolated from a Gaussian smearing of 0.2 eV. Each energy had a search for lower electronic states. rev-vdW-DF2's also tested for a magnet, and the other methods have spin only where it found one. Wavenumbers are with the slab held still, so by the reduced mass the stretch of a bond to one of its atoms is too low, by up to about half where that atom is much the lighter. Reactants and products are each at their lowest found, and apart, from runs that aren't among those timed here. Atoms count as bonded within 1.22 times the sum of their covalent radii plus 0.1 Å, and hollows of different stacking aren't told apart.", "search": "The learned potential PET-MAD began 18 scans and 40 guesses with the bonds half made, and refined the lowest, which it also tried at 24 other places. Another learned potential climbed from 32 copies of the lowest tops. DFT tried 1 of the lowest paths, and a lower one may exist. Moves between sites and conformers are taken to be faster than the step. One calculator jumped between all these structures, which is the likely cause of any warning on its trajectory's energy.", "known_errors": ["Against 15 barriers of small molecules on Ru, Rh, Ir and NiAl, derived from measurements (three are those of functionals that match molecular beams, one of them RPBE), the mean absolute error was 0.41 eV (46% of the mean size) in rev-vdW-DF2, 0.50 (55%) in r²SCAN+rVV10, 0.35 (39%) in optB88-vdW and 0.16 (18%) in RPBE. On average rev-vdW-DF2 put the 7 from the gas 0.56 eV (77%) too low, the 5 splittings on the surface 0.29 eV (31%) too low and the 3 recombinations 0.28 eV (22%) too high. In rev-vdW-DF2, 29 differences between them of over 0.2 eV (0.87 on average) were 58% off, and 86% had the right sign. So rev-vdW-DF2 missed our pass mark (0.2 eV and 25%, with differences under 50% off and 85% right in sign). RPBE met it. Trends between faces are barely tested. No measured case had a halogen, a precursor or a large ligand, or was on Mo or a silicide.", "A random 162 steps were searched again on PET-MAD alone, about three times as hard and from another seed. In rev-vdW-DF2 its top was over 0.1 eV lower (about 14% of a typical barrier) in 24, and that much higher in 11. Only 10 of the lower ones were converged saddles that lead to the products, and those were at most 0.5 eV lower.", "As a test of the program alone, VASP made r²SCAN+rVV10 single points on the same structures for 1099 steps of smaller fragments without spin. Its barriers differed from our DFT code's by a mean 0.004 eV (0.6% of their mean size), and by at most 0.03."], "outcome": "The top is a saddle that was converged on DFT's forces, with a negative curvature along its mode. DFT relaxations from its two sides gave the structures before and after it. Those could stop at 0.05 eV/Å, so either may be a shelf and no true minimum.", "top_above_the_reactants_eV": {"rev-vdW-DF2": 1.12, "r²SCAN+rVV10": 1.19, "optB88-vdW": 1.08, "RPBE": 0.98, "range": "0.21 eV, 19% of their mean size (0.11 eV without RPBE)"}, "reaction_energy_eV": {"rev-vdW-DF2": -0.67, "r²SCAN+rVV10": -0.78, "optB88-vdW": -0.67, "RPBE": -0.68, "range": "0.11 eV, 16% of their mean size (0.11 eV without RPBE)", "signs": "agree"}, "rates": {"about": "By transition-state theory, at kT/h over the highest in free energy of the top and the two sides, with no tunnelling, diffusion or count of equivalent paths. Where two fragments meet, a constant is per site, and is to be multiplied by both coverages. The adsorbate's atoms vibrate harmonically on a rigid slab, with imaginary modes and those under 50 cm⁻¹ raised to that, which understates the entropy of what is loosely bound.", "°C": [200, 300, 400], "forward": {"rev-vdW-DF2_zero_point_change_to_the_top_eV": -0.1, "rev-vdW-DF2_prefactor_over_the_top_at_300_°C_per_s": "4.2e+13", "log10_rate_constant_per_s": {"rev-vdW-DF2": [2.7, 4.7, 6.1], "r²SCAN+rVV10": [1.9, 4.0, 5.5], "optB88-vdW": [3.1, 5.0, 6.4], "RPBE": [4.2, 5.9, 7.1], "range": [2.3, 1.9, 1.6], "range_without_RPBE": [1.2, 1.0, 0.9]}}, "backward": {"rev-vdW-DF2_zero_point_change_to_the_top_eV": -0.02, "rev-vdW-DF2_prefactor_over_the_top_at_300_°C_per_s": "3.7e+12", "log10_rate_constant_per_s": {"rev-vdW-DF2": [-6.3, -3.0, -0.7], "r²SCAN+rVV10": [-8.2, -4.6, -2.0], "optB88-vdW": [-5.9, -2.7, -0.4], "RPBE": [-4.9, -1.8, 0.3], "range": [3.3, 2.8, 2.3], "range_without_RPBE": [2.3, 1.9, 1.6]}}}, "in_rev-vdW-DF2": {"apart": {"cyclo[C(CH3)(O)CHCCCH]*": "O to 2 Rh; C to 1 Rh (×2); C to 2 Rh (×2)", "CH3C(O)CHCCCH*": "C to 2 Rh (×3); C to 1 Rh (×2); O to 1 Rh"}, "along_the_path": {"before": {"eV_against_the_top_on_the_structures_mesh": -1.11, "parting_C5–C11_Å": 1.55, "bonded": "O to 2 Rh; C to 1 Rh (×2); C to 2 Rh (×2)"}, "top": {"eV_against_the_top_on_the_structures_mesh": 0.0, "parting_C5–C11_Å": 2.26, "bonded": "O to 1 Rh; C to 1 Rh (×2); C to 2 Rh (×2)"}, "after": {"eV_against_the_top_on_the_structures_mesh": -0.97, "parting_C5–C11_Å": 3.9, "bonded": "O to 1 Rh; C to 1 Rh; C to 2 Rh (×3)"}}, "at_the_top": {"bonds_to_the_slab_Å": {"O6–Rh(s)": [2.11], "C7–Rh(s)": [2.1], "C9–Rh(s)": [2.01, 2.13], "C10–Rh(s)": [2.04, 2.15], "C11–Rh(s)": [1.98]}, "own_bonds_Å": {"C1–C5": 1.51, "C5–O6": 1.3, "C5–C7": 1.52, "C7–C9": 1.44, "C9–C10": 1.44, "C10–C11": 1.4}, "bader_charge_e": -0.71, "bader_charges_e": {"C1": 0.03, "C5": 0.73, "O6": -1.05, "C7": -0.09, "C9": -0.18, "C10": -0.17, "C11": -0.22}, "work_function_eV": {"clean": 5.37, "with_it": 4.67}, "d_band_centre_of_the_bonded_atoms_when_clean_eV": -1.7, "largest_move_of_a_slab_atom_Å": 0.16, "wavenumbers_cm-1": "421i 90 141 175 198 225 234 275 337 402 461 475 535 543 591 623 737 761 800 815 933 975 998 1121 1149 1230 1273 1302 1337 1421 1423 2922 3000 3001 3043 3093", "structure_Å": "C1 0.00 0.00 4.11; H2 0.35 -0.91 4.62; H3 0.70 0.81 4.34; H4 -1.00 0.25 4.48; C5 -0.02 -0.27 2.62; O6 1.15 -0.32 2.06; C7 -1.14 -1.12 2.07; H8 -1.20 -2.14 2.49; C9 -2.29 -0.47 1.48; C10 -2.24 0.97 1.49; C11 -1.12 1.61 2.02; H12 -0.93 2.37 2.78; Rh(s) 1.73 -1.01 0.15; Rh(s) -0.90 -1.10 -0.02; Rh(s) -3.64 -1.07 0.12; Rh(s) -3.59 1.68 0.14; Rh(s) -0.81 1.73 0.06"}}, "run_times": ["a search for a fragment's poses with the learned potential PET-MAD (92 atoms): 1,123 s on 16 vCPUs (Intel Xeon).", "a search for a step's saddles with the learned potential PET-MAD (92 atoms): 1,613 s on 16 vCPUs (AMD EPYC).", "rev-vdW-DF2 search for a saddle and its ends in our DFT code, with the learned potential PET-MAD choosing the steps (92 atoms): 2,144 s on 16 vCPUs (Intel Xeon).", "rev-vdW-DF2 relaxation of a slab in our DFT code (80 atoms): 67 s on 16 vCPUs (Intel Xeon).", "rev-vdW-DF2 single point on a slab in our DFT code, with a search for lower electronic states, 3 runs (80 to 92 atoms): 36 to 509 s each on 16 vCPUs (AMD EPYC).", "r²SCAN+rVV10 single point on a slab in our DFT code, with a search for lower electronic states, 2 runs (80 to 92 atoms): 157 to 419 s each on 16 vCPUs (AMD EPYC, Intel Xeon).", "optB88-vdW single point on a slab in our DFT code, with a search for lower electronic states, 2 runs (80 to 92 atoms): 79 to 129 s each on 16 vCPUs (AMD EPYC, Intel Xeon).", "RPBE single point on a slab in our DFT code, with a search for lower electronic states, 2 runs (80 to 92 atoms): 58 to 153 s each on 16 vCPUs (AMD EPYC, Intel Xeon).", "searches for saddles and their ends with a learned potential, and not DFT (92 atoms): 18 s on one shared H100.", "rev-vdW-DF2 force constants of an adsorbate by finite differences in our DFT code, 2 runs (92 atoms): 1,318 to 2,373 s each on 16 vCPUs (AMD EPYC, Intel Xeon)."]}